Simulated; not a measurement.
{"formula": "V8CN2", "space_group": "C2/m", "property": "optical response and colour of a metal", "method": {"name": "r²SCAN", "program": "dft", "known_error": "In our tests on 21 metals, its reflectance near 633 nm missed the measured one by 4 percentage points in the median, but by 19 to 28 in copper, TiN and AuAl₂, and in an earlier test by 38 in VN."}, "notes": ["The spectrum is that of independent particles, without local fields or spin–orbit coupling. The free electrons' damping isn't calculated, but taken as 0.1 eV. The transitions between bands are smeared by 0.1 eV, and their lifetimes, which would smooth peaks and dips, are left out.", "A reflectance is a flat surface's at normal incidence, and the colour is that of its mirror reflection in daylight. They and ε are means over polarisations. The film is free-standing and has that mean ε, and the sunlight is AM1.5G. The sphere is far smaller than the wavelength, and a value for a range is a mean over photon energy.", "The lowest plasmon is taken as the first energy at which ε₁ rises through zero with an ε₂ under 2, or under 5 if that zero is sharp. The strongest peak of energy loss can lie far higher. Over 8 eV ε₁ often grazes zero, so the plasmon can be many eV wide, and another zero could have counted. Its energy hasn't been tested against measurement."], "values": {"unscreened_plasma_energy_of_free_electrons_eV": 3.07, "least_unscreened_plasma_energy_over_polarisations_eV": 2.76, "polarisation_of_plasmon_and_onset": "in the direction in which the crystal conducts best", "lowest_plasmon_eV": 20.31, "interband_onset_eV": null, "reflectance_percent": {"450 nm": 56, "550 nm": 57, "633 nm": 56, "650 nm": 56}, "permittivity_at_633_nm": {"ε1": 4.1, "ε2": 26}, "interband_ε2": {"0.5 eV": 88, "0.75 eV": 62, "1 eV": 45, "1.25 eV": 37, "1.5 eV": 27, "2 eV": 26, "3 eV": 21, "5 eV": 8.6}, "colour_CIELAB": {"L*": 80, "a*": -1, "b*": 1, "C*": 1}, "sunlight_absorbed_by_an_opaque_piece_percent": 40, "daylight_through_a_10_nm_film_percent": 16, "width_of_hyperbolic_range_eV": 0.0, "absorption_of_a_small_sphere_in_water_um2_per_um3": {"400 to 700 nm": 11, "700 to 1350 nm": 4.3}, "mean_interband_ε2_from_800_to_2500_nm": 49}, "structure": {"cell": {"a": 8.763, "b": 6.69, "c": 4.217, "beta": 92.44}, "sites": [["V", "4i", 0.1623, 0, 0.707], ["V", "4i", 0.385, 0, 0.2392], ["V", "8j", 0.1188, 0.2124, 0.2375], ["C", "2a", 0, 0, 0], ["N", "4i", 0.3867, 0, 0.7379]], "relaxed_in": "r²SCAN", "starting_structure": "a calculated one from the Alexandria database"}, "ground_state": {"method": "r²SCAN", "program": "dft", "energy_above_hull_meV_per_atom": 84, "magnetic_order": "none"}, "notes_on_the_results": {"notes": ["The free electrons' plasma energy is 3.07 eV (3.2 along b, 3.2 at 31° from a and 2.8 at 34° from c). The plasmon is given for light polarised in the direction in which the crystal conducts best. That polarisation's ε₁ first rises through zero at 1.46 eV, but with an ε₂ of 30 that is too damped to count as a plasmon. The lowest zero that is sharp, or has little loss, is the plasmon at 20.31 eV.", "For light polarised in the direction in which the crystal conducts best, the ε₂ of the transitions between bands is already over 1 at 0.3 eV, the lowest energy that is looked at, so no onset is given. A clear window, in which it stays under 1 just above the plasmon, is looked for only where the plasmon lies under 5 eV.", "At 633 nm, depending on the polarisation, the reflectance runs from 55 to 57%, a contrast of 3 points by the unrounded values.", "The absorption of a small sphere of it in water has no strong, clear peak between 0.5 and 5 eV, but rises to 63 μm² per μm³ by 5 eV. The sphere's plasmon needs ε₁ near −3.5 and a small ε₂.", "From 0.3 eV, the lowest energy that is looked at, to 1.12 eV, ε₁ is negative for one polarisation and positive for another, and that is the widest of several such stretches. But to count as hyperbolic it has to be larger in size than ε₂ in both, and no such range is 0.05 eV wide. Within that stretch it comes nearest at 0.41 eV, where ε is −36 + 130i along b and 18 + 118i at 13° from c."]}, "run_times": {"this_property": ["r²SCAN single point with independent-particle optics (11 atoms, 490 k-points, 245-point k-mesh for the optics, 141 bands, k·p interpolation between the k-points): 61 s on 16 vCPUs (Intel Xeon)."]}}